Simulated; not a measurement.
{"formula": "Sc3Ru2", "space_group": "P4/mmm", "property": "a calculation that gave no result", "of": {"calculation": "magnetocrystalline anisotropy", "settings": {"functional": "r2SCAN", "self-consistent": false}}, "method": {"name": "magnetocrystalline anisotropy, for the crystal as relaxed in r²SCAN", "program": "dft"}, "notes": ["The remaining notes are on the crystal's structure and ground state.", "r²SCAN can give a metal moments that are too large, or that the real one lacks, and can choose the wrong order."], "caution": "The crystal's structure or ground state is in some doubt; see the notes after the results.", "structure": {"cell": {"a": 3.224, "c": 17.454}, "sites": [["Sc", "1a", 0, 0, 0], ["Sc", "1d", 0.5, 0.5, 0.5], ["Sc", "2g", 0, 0, 0.1805], ["Sc", "2g", 0, 0, 0.3578], ["Ru", "2h", 0.5, 0.5, 0.0915], ["Ru", "2h", 0.5, 0.5, 0.2769]], "relaxed_in": "r²SCAN", "starting_structure": "a calculated one from the Alexandria database"}, "ground_state": {"method": "r²SCAN", "program": "dft", "energy_above_hull_meV_per_atom": 80, "magnetic_order": "ferromagnetic", "kind_of_order_is_decided_in_this_method": false}, "notes_on_the_results": {"notes": ["The anisotropy is not settled, since the spins' response to spin–orbit coupling could not be solved.", "The remaining notes are on the crystal's structure and ground state.", "The crystal lies 80 meV per atom above another structure of this formula, one built by analogy with a form of Ru₂Al₃, in space group I4/mmm.", "The magnetic order is undecided, since the lowest states are too close to rank with confidence."]}, "run_times": {"this_calculation": ["r²SCAN single point with force-theorem magnetic anisotropy, stopped by an error (10 atoms, 288 k-points, spin-polarised): 41 s on 16 vCPUs (Intel Xeon)."]}}